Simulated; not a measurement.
{"formula": "Na6P4O10·4H2O", "space_group": "P-1", "property": "refractive index and optical absorption", "method": {"name": "r²SCAN by independent particles, moved to HSE06's gap, without excitons, local fields, phonons or spin–orbit coupling", "program": "dft", "known_error": "In our tests on 54 crystals with direct gaps over 1.2 eV, it missed the refractive index measured below the gap by 3% on average, while Abbe numbers were about a quarter too high, and absorption near the edge was often only half the measured."}, "notes": ["Coordinates of k are in the reciprocal axes of the conventional cell.", "The remaining notes are on the crystal's structure and ground state.", "The gap in r²SCAN is typically 20 to 30% too narrow, by our tests."], "caution": "Some of these results are doubtful; see the notes after them.", "values": {"refractive_index_at_long_wavelengths": 1.59, "electronic_permittivity": 2.52, "refractive_index_at_589_nm": 1.61, "refractive_index_at_589_nm_by_polarisation": {"at 57° from b": 1.58, "at 30° from a": 1.59, "nearly perpendicular to the ab plane": 1.65}, "birefringence_at_long_wavelengths": 0.058, "birefringence_at_589_nm": 0.07, "abbe_number": 42, "onset_of_direct_absorption_at_1_per_μm_eV": 4.96, "onset_above_band_gap_eV": 0.0, "onset_of_direct_absorption_at_10_per_μm_eV": 5.0, "direct_absorption_at_589_nm_per_μm": 0, "efficiency_of_an_ideal_solar_cell_0.5_μm_thick_by_direct_absorption_percent": 0.0}, "structure": {"cell": {"a": 5.982, "b": 6.149, "c": 11.376, "alpha": 99.1, "beta": 95.97, "gamma": 117.62}, "sites": [["Na", "2i", 0.0766, 0.1739, 0.3802], ["Na", "2i", 0.2727, 0.3062, 0.081], ["Na", "2i", 0.3323, 0.491, 0.6451], ["H", "2i", 0.0921, 0.3694, 0.8535], ["H", "2i", 0.2236, 0.8042, 0.0137], ["H", "2i", 0.2399, 0.8924, 0.8893], ["H", "2i", 0.2533, 0.2314, 0.8254], ["P", "2i", 0.3423, 0.8342, 0.4293], ["P", "2i", 0.4067, 0.9249, 0.2513], ["O", "2i", 0.084, 0.8172, 0.443], ["O", "2i", 0.1822, 0.9039, 0.9661], ["O", "2i", 0.2345, 0.679, 0.1558], ["O", "2i", 0.2687, 0.3961, 0.8581], ["O", "2i", 0.3054, 0.9748, 0.7468], ["O", "2i", 0.3289, 0.1279, 0.2479], ["O", "2i", 0.3707, 0.6054, 0.4428]], "relaxed_in": "r²SCAN", "starting_structure": "a calculated one from the Materials Project"}, "ground_state": {"method": "r²SCAN", "program": "dft", "energy_above_hull_meV_per_atom": 72, "magnetic_order": "none"}, "notes_on_the_results": {"notes": ["Every transition is moved up by 0.89 eV, which makes the least direct gap 4.96 eV, as in HSE06. That is also its band gap.", "The transition across r²SCAN's least direct gap, at the zone-boundary point k = (0, 0, 0.5), is allowed: its Kane energy 2|p|²/m is 1.08 eV, as a mean over polarisations.", "Some polarisation reaches 1 per μm at 4.96 eV, but from 5.27 to 5.59 eV none does, and only at 6.27 eV do they all. The first polarisation lies nearly perpendicular to the ab plane and the last at 4° from a, 88° apart. In between, the strongest absorption falls back to 0.00 per μm, at 5.38 eV.", "Up to 12 eV, the mean ε₂, smoothed, has 5 peaks, of which the lowest in energy and the most prominent are 1.3 at 5.1 eV, 2.0 at 7.2 eV, 2.1 at 8.8 eV and 2.3 at 10.5 eV.", "A weaker band lies below the main absorption, and the onset at 1 per μm may be either's.", "The onsets share the error of HSE06's gap. In our tests on crystals other than halides to which it gave 4 to 6 eV, HSE06 missed 14 measured band gaps by 0.4 eV on average, nearly always too narrow, and 28 edges of absorption by as much, either way."]}, "run_times": {"this_property": ["HSE06 single point with band energies (32 atoms, 18 k-points, bands at 9 k-points): 25 s on 16 vCPUs (AMD EPYC).", "r²SCAN single point with independent-particle optics, 2 runs (32 atoms, 60 k-points): 21 s (1 k-point for the optics, 51 empty bands) and 4.5 min (84 empty bands) on 16 vCPUs (AMD EPYC).", "Together these used 83 vCPU-minutes."]}}